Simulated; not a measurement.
{"material": "amorphous La₀.₇Al₀.₃O₁.₅ on GaN", "family": "amorphous insulators on GaN and silicon carbide", "design": {"channel": "GaN", "host": "La", "guest": "Al", "share": 0.3, "nitrogen": 0}, "what": "one periodic stack of amorphous La₀.₇Al₀.₃O₁.₅ and GaN(0001), with two interfaces", "formula": "Al12Ga120La28H18N120O69", "method": "Quenched from the melt with the learned potential PET-MAD, and partly relaxed in r²SCAN with the channel's inner planes held. The barriers use this stack's line-up, HSE06 edges for the channel, and dielectric-dependent PBE0 edges for the vibrating glass. The channel is two mirrored halves, whose backs are capped with hydrogen and face each other across a gap.", "check_against_measurements": {"summary": "Barriers for holes were compared with 18 photoemission values from three groups, mostly of simple oxides on GaN. A change of insulator within one group's values was 0.63 eV off, against 1.03 eV for predicting no change, but among the metal oxides alone it was hardly better than predicting no change. Barriers for electrons failed the same check (1.6 eV off, no better than no change), and oxynitrides, the interface's own dipole and the other properties are unchecked.", "properties": {"barrier for holes": {"bar": "missed, with an error in a change of 0.63 eV, where 0.5 was allowed and predicting no change gives 1.03", "least_change_taken_as_resolved": "0.65 eV"}}, "failed": {"barrier for electrons": "an error in a change of 1.63 eV, against a bar of 0.50 and 1.60 for predicting no change"}}, "known_limit": "Against 12 measured cases on GaN and SiC, ten of this method's conduction edges were within about 0.8 eV, as often high as low. MgO's was about 3 eV too low, and that of an oxide of Al and Ti 1.5 eV too high. So a change in the barrier for electrons between insulators was no better than predicting none.", "caveats": ["By our own rule, a cell is partly crystallised if its cations' strongest Bragg peak is over half a perfect crystal's. Glassy ones have 0.15 to 0.4 of it, and some lie between.", "The hybrid's gaps of these glasses can miss those of real films by about 2 eV either way. Silica's is 9.9 eV against a measured 8.9 (Afanas'ev and Stesmans, 2000), and MgO's barriers on GaN are 2.3 eV for holes and 0.1 for electrons, against a measured 1.2 and 2.8 (Supardan and colleagues, 2019)."], "against_photoemission": "This very pair wasn't compared. In the check's La₂O₃ on GaN, the barrier for holes is 0.97 eV below one group's measured value. This design may miss by another amount.", "quench_ps": 13.8, "partly_crystallised": false, "strongest_bragg_peak_of_the_cations": 0.217, "barriers_ev": {"electrons": 1.822, "holes": 0.53}, "r2scan_gap_at_one_k_point_ev": 2.333, "largest_force_left_ev_angstrom": 0.225, "structure_from_learned_potential": {"lattice_angstrom": [[9.567, 5.524, 0.0], [-9.567, 5.524, 0.0], [0.0, 0.0, 46.615]], "sites_fractional": [["Ga", 0.0026, 0.5011, 0.6015], ["Ga", 0.1699, 0.8339, 0.6031], ["Ga", 0.9997, 0.9934, 0.6055], ["Ga", 0.1655, 0.3291, 0.6042], ["Ga", 0.3376, 0.6674, 0.6017], ["Ga", 0.3336, 0.1643, 0.5999], ["Ga", 0.4964, 0.4957, 0.6005], ["Ga", 0.671, 0.8392, 0.5995], ["Ga", 0.4984, 0.9996, 0.5999], ["Ga", 0.664, 0.3324, 0.5915], ["Ga", 0.8307, 0.6641, 0.6036], ["Ga", 0.8347, 0.1694, 0.6028], ["N", 0.1696, 0.6679, 0.5888], ["N", 0.3326, 0.9973, 0.5869], ["N", 0.1644, 0.1624, 0.5893], ["N", 0.3298, 0.4969, 0.5884], ["N", 0.5011, 0.8351, 0.5869], ["N", 0.4975, 0.3317, 0.5857], ["N", 0.6659, 0.6664, 0.5885], ["N", 0.8401, 0.0052, 0.5885], ["N", 0.6658, 0.1649, 0.5874], ["N", 0.8335, 0.4998, 0.5878], ["N", 0.9996, 0.8282, 0.5894], ["N", 0.002, 0.3342, 0.5886], ["Ga", 0.1677, 0.6677, 0.5465], ["Ga", 0.3325, 0.9989, 0.5456], ["Ga", 0.1649, 0.1659, 0.547], ["Ga", 0.3317, 0.4992, 0.5464], ["Ga", 0.4997, 0.8328, 0.5455], ["Ga", 0.4973, 0.3331, 0.544], ["Ga", 0.667, 0.6666, 0.5463], ["Ga", 0.8356, 0.0013, 0.5466], ["Ga", 0.667, 0.1638, 0.5448], ["Ga", 0.8364, 0.5032, 0.5451], ["Ga", 0.0004, 0.8336, 0.5472], ["Ga", 0.001, 0.3334, 0.5467], ["N", 0.0, 0.5, 0.5325], ["N", 0.1667, 0.8333, 0.5325], ["N", 0.0, 0.0, 0.5325], ["N", 0.1667, 0.3333, 0.5325], ["N", 0.3333, 0.6667, 0.5325], ["N", 0.3333, 0.1667, 0.5325], ["N", 0.5, 0.5, 0.5325], ["N", 0.6667, 0.8333, 0.5325], ["N", 0.5, 0.0, 0.5325], ["N", 0.6667, 0.3333, 0.5325], ["N", 0.8333, 0.6667, 0.5325], ["N", 0.8333, 0.1667, 0.5325], ["Ga", 0.0, 0.5, 0.4905], ["Ga", 0.1667, 0.8333, 0.4905], ["Ga", 0.0, 0.0, 0.4905], ["Ga", 0.1667, 0.3333, 0.4905], ["Ga", 0.3333, 0.6667, 0.4905], ["Ga", 0.3333, 0.1667, 0.4905], ["Ga", 0.5, 0.5, 0.4905], ["Ga", 0.6667, 0.8333, 0.4905], ["Ga", 0.5, 0.0, 0.4905], ["Ga", 0.6667, 0.3333, 0.4905], ["Ga", 0.8333, 0.6667, 0.4905], ["Ga", 0.8333, 0.1667, 0.4905], ["N", 0.1667, 0.6667, 0.4767], ["N", 0.3333, 1.0, 0.4767], ["N", 0.1667, 0.1667, 0.4767], ["N", 0.3333, 0.5, 0.4767], ["N", 0.5, 0.8333, 0.4767], ["N", 0.5, 0.3333, 0.4767], ["N", 0.6667, 0.6667, 0.4767], ["N", 0.8333, 1.0, 0.4767], ["N", 0.6667, 0.1667, 0.4767], ["N", 0.8333, 0.5, 0.4767], ["N", 0.0, 0.8333, 0.4767], ["N", 1.0, 0.3333, 0.4767], ["Ga", 0.1667, 0.6667, 0.4348], ["Ga", 0.3333, 1.0, 0.4348], ["Ga", 0.1667, 0.1667, 0.4348], ["Ga", 0.3333, 0.5, 0.4348], ["Ga", 0.5, 0.8333, 0.4348], ["Ga", 0.5, 0.3333, 0.4348], ["Ga", 0.6667, 0.6667, 0.4348], ["Ga", 0.8333, 1.0, 0.4348], ["Ga", 0.6667, 0.1667, 0.4348], ["Ga", 0.8333, 0.5, 0.4348], ["Ga", 0.0, 0.8333, 0.4348], ["Ga", 1.0, 0.3333, 0.4348], ["N", 0.0, 0.5, 0.421], ["N", 0.1667, 0.8333, 0.421], ["N", 0.0, 0.0, 0.421], ["N", 0.1667, 0.3333, 0.421], ["N", 0.3333, 0.6667, 0.421], ["N", 0.3333, 0.1667, 0.421], ["N", 0.5, 0.5, 0.421], ["N", 0.6667, 0.8333, 0.421], ["N", 0.5, 0.0, 0.421], ["N", 0.6667, 0.3333, 0.421], ["N", 0.8333, 0.6667, 0.421], ["N", 0.8333, 0.1667, 0.421], ["Ga", 0.0, 0.5, 0.379], ["Ga", 0.1667, 0.8333, 0.379], ["Ga", 0.0, 0.0, 0.379], ["Ga", 0.1667, 0.3333, 0.379], ["Ga", 0.3333, 0.6667, 0.379], ["Ga", 0.3333, 0.1667, 0.379], ["Ga", 0.5, 0.5, 0.379], ["Ga", 0.6667, 0.8333, 0.379], ["Ga", 0.5, 0.0, 0.379], ["Ga", 0.6667, 0.3333, 0.379], ["Ga", 0.8333, 0.6667, 0.379], ["Ga", 0.8333, 0.1667, 0.379], ["N", 0.1667, 0.6667, 0.3653], ["N", 0.3333, 1.0, 0.3653], ["N", 0.1667, 0.1667, 0.3653], ["N", 0.3333, 0.5, 0.3653], ["N", 0.5, 0.8333, 0.3653], ["N", 0.5, 0.3333, 0.3653], ["N", 0.6667, 0.6667, 0.3653], ["N", 0.8333, 1.0, 0.3653], ["N", 0.6667, 0.1667, 0.3653], ["N", 0.8333, 0.5, 0.3653], ["N", 0.0, 0.8333, 0.3653], ["N", 1.0, 0.3333, 0.3653], ["H", 0.3333, 1.0, 0.3434], ["H", 0.1667, 0.1667, 0.3434], ["H", 0.3333, 0.5, 0.3434], ["H", 0.5, 0.8333, 0.3434], ["H", 0.6667, 0.6667, 0.3434], ["H", 0.6667, 0.1667, 0.3434], ["H", 0.8333, 0.5, 0.3434], ["H", 0.0, 0.8333, 0.3434], ["H", 1.0, 0.3333, 0.3434], ["Ga", 0.0022, 0.4991, 0.9983], ["Ga", 0.1644, 0.829, 0.0107], ["Ga", 0.0018, 0.0, 0.0015], ["Ga", 0.1725, 0.3258, 0.9983], ["Ga", 0.3376, 0.6604, 0.9993], ["Ga", 0.3319, 0.1591, 0.0023], ["Ga", 0.5014, 0.4957, 0.0002], ["Ga", 0.6697, 0.8328, 0.9982], ["Ga", 0.517, 0.005, 0.0016], ["Ga", 0.6647, 0.3295, 0.0002], ["Ga", 0.8324, 0.6634, 0.9986], ["Ga", 0.8418, 0.1726, 0.9979], ["N", 0.1704, 0.6637, 0.0136], ["N", 0.3386, 0.9936, 0.0142], ["N", 0.1679, 0.1614, 0.0151], ["N", 0.3347, 0.4955, 0.0134], ["N", 0.503, 0.8299, 0.0132], ["N", 0.4988, 0.3285, 0.0147], ["N", 0.6677, 0.6652, 0.013], ["N", 0.8335, 0.0013, 0.013], ["N", 0.6765, 0.1717, 0.0145], ["N", 0.8343, 0.4986, 0.0125], ["N", 0.9969, 0.8287, 0.015], ["N", 0.0089, 0.3363, 0.0127], ["Ga", 0.1671, 0.6627, 0.0567], ["Ga", 0.3366, 0.0019, 0.0572], ["Ga", 0.1666, 0.1669, 0.0563], ["Ga", 0.3332, 0.4986, 0.0554], ["Ga", 0.5007, 0.8322, 0.0554], ["Ga", 0.5007, 0.3337, 0.0561], ["Ga", 0.6665, 0.6668, 0.0552], ["Ga", 0.8323, 0.0006, 0.0552], ["Ga", 0.6693, 0.1684, 0.056], ["Ga", 0.8336, 0.5, 0.055], ["Ga", 0.9964, 0.8326, 0.0573], ["Ga", 0.0011, 0.3331, 0.0548], ["N", 0.0, 0.5, 0.0694], ["N", 0.1667, 0.8333, 0.0694], ["N", 0.0, 0.0, 0.0694], ["N", 0.1667, 0.3333, 0.0694], ["N", 0.3333, 0.6667, 0.0694], ["N", 0.3333, 0.1667, 0.0694], ["N", 0.5, 0.5, 0.0694], ["N", 0.6667, 0.8333, 0.0694], ["N", 0.5, 0.0, 0.0694], ["N", 0.6667, 0.3333, 0.0694], ["N", 0.8333, 0.6667, 0.0694], ["N", 0.8333, 0.1667, 0.0694], ["Ga", 0.0, 0.5, 0.1114], ["Ga", 0.1667, 0.8333, 0.1114], ["Ga", 0.0, 0.0, 0.1114], ["Ga", 0.1667, 0.3333, 0.1114], ["Ga", 0.3333, 0.6667, 0.1114], ["Ga", 0.3333, 0.1667, 0.1114], ["Ga", 0.5, 0.5, 0.1114], ["Ga", 0.6667, 0.8333, 0.1114], ["Ga", 0.5, 0.0, 0.1114], ["Ga", 0.6667, 0.3333, 0.1114], ["Ga", 0.8333, 0.6667, 0.1114], ["Ga", 0.8333, 0.1667, 0.1114], ["N", 0.1667, 0.6667, 0.1252], ["N", 0.3333, 1.0, 0.1252], ["N", 0.1667, 0.1667, 0.1252], ["N", 0.3333, 0.5, 0.1252], ["N", 0.5, 0.8333, 0.1252], ["N", 0.5, 0.3333, 0.1252], ["N", 0.6667, 0.6667, 0.1252], ["N", 0.8333, 1.0, 0.1252], ["N", 0.6667, 0.1667, 0.1252], ["N", 0.8333, 0.5, 0.1252], ["N", 0.0, 0.8333, 0.1252], ["N", 1.0, 0.3333, 0.1252], ["Ga", 0.1667, 0.6667, 0.1671], ["Ga", 0.3333, 1.0, 0.1671], ["Ga", 0.1667, 0.1667, 0.1671], ["Ga", 0.3333, 0.5, 0.1671], ["Ga", 0.5, 0.8333, 0.1671], ["Ga", 0.5, 0.3333, 0.1671], ["Ga", 0.6667, 0.6667, 0.1671], ["Ga", 0.8333, 1.0, 0.1671], ["Ga", 0.6667, 0.1667, 0.1671], ["Ga", 0.8333, 0.5, 0.1671], ["Ga", 0.0, 0.8333, 0.1671], ["Ga", 1.0, 0.3333, 0.1671], ["N", 0.0, 0.5, 0.1809], ["N", 0.1667, 0.8333, 0.1809], ["N", 0.0, 0.0, 0.1809], ["N", 0.1667, 0.3333, 0.1809], ["N", 0.3333, 0.6667, 0.1809], ["N", 0.3333, 0.1667, 0.1809], ["N", 0.5, 0.5, 0.1809], ["N", 0.6667, 0.8333, 0.1809], ["N", 0.5, 0.0, 0.1809], ["N", 0.6667, 0.3333, 0.1809], ["N", 0.8333, 0.6667, 0.1809], ["N", 0.8333, 0.1667, 0.1809], ["Ga", 0.0, 0.5, 0.2229], ["Ga", 0.1667, 0.8333, 0.2229], ["Ga", 0.0, 0.0, 0.2229], ["Ga", 0.1667, 0.3333, 0.2229], ["Ga", 0.3333, 0.6667, 0.2229], ["Ga", 0.3333, 0.1667, 0.2229], ["Ga", 0.5, 0.5, 0.2229], ["Ga", 0.6667, 0.8333, 0.2229], ["Ga", 0.5, 0.0, 0.2229], ["Ga", 0.6667, 0.3333, 0.2229], ["Ga", 0.8333, 0.6667, 0.2229], ["Ga", 0.8333, 0.1667, 0.2229], ["N", 0.1667, 0.6667, 0.2366], ["N", 0.3333, 1.0, 0.2366], ["N", 0.1667, 0.1667, 0.2366], ["N", 0.3333, 0.5, 0.2366], ["N", 0.5, 0.8333, 0.2366], ["N", 0.5, 0.3333, 0.2366], ["N", 0.6667, 0.6667, 0.2366], ["N", 0.8333, 1.0, 0.2366], ["N", 0.6667, 0.1667, 0.2366], ["N", 0.8333, 0.5, 0.2366], ["N", 0.0, 0.8333, 0.2366], ["N", 1.0, 0.3333, 0.2366], ["H", 0.3333, 1.0, 0.2585], ["H", 0.1667, 0.1667, 0.2585], ["H", 0.3333, 0.5, 0.2585], ["H", 0.5, 0.8333, 0.2585], ["H", 0.6667, 0.6667, 0.2585], ["H", 0.6667, 0.1667, 0.2585], ["H", 0.8333, 0.5, 0.2585], ["H", 0.0, 0.8333, 0.2585], ["H", 1.0, 0.3333, 0.2585], ["La", 0.62, 0.655, 0.6651], ["La", 0.6177, 0.7469, 0.8182], ["O", 0.9868, 0.5007, 0.8961], ["O", 0.6342, 0.324, 0.9609], ["O", 0.066, 0.2397, 0.7637], ["O", 0.1609, 0.3192, 0.6439], ["La", 0.104, 0.065, 0.7416], ["O", 0.867, 0.0466, 0.7224], ["O", 0.6995, 0.2459, 0.8984], ["O", 0.86, 0.2019, 0.9589], ["Al", 0.9916, 0.1238, 0.8697], ["O", 0.3708, 0.0695, 0.6913], ["O", 0.9856, 0.9644, 0.6446], ["La", 0.1588, 0.9038, 0.8134], ["O", 0.1755, 0.1223, 0.8027], ["La", 0.0748, 0.3829, 0.9322], ["O", 0.6879, 0.8323, 0.9579], ["O", 0.2744, 0.5064, 0.9012], ["O", 0.8108, 0.6401, 0.6427], ["La", 0.9334, 0.1095, 0.6731], ["La", 0.7875, 0.3666, 0.6646], ["O", 0.4362, 0.7238, 0.7428], ["La", 0.8294, 0.7446, 0.8717], ["La", 0.9501, 0.0943, 0.8041], ["Al", 0.0336, 0.5386, 0.7903], ["O", 0.4885, 0.4615, 0.6387], ["O", 0.3795, 0.5309, 0.6953], ["Al", 0.9357, 0.7379, 0.7561], ["O", 0.5984, 0.3955, 0.7015], ["O", 0.4168, 0.2819, 0.9142], ["O", 0.2503, 0.7003, 0.6999], ["O", 0.1576, 0.5479, 0.7652], ["O", 0.199, 0.8614, 0.6429], ["La", 0.8696, 0.3346, 0.8609], ["O", 0.0463, 0.8171, 0.7261], ["O", 0.8821, 0.8907, 0.9115], ["O", 0.5822, 0.6312, 0.7753], ["O", 0.4948, 0.4705, 0.9607], ["Al", 0.2843, 0.6797, 0.8202], ["O", 0.0244, 0.2591, 0.8424], ["O", 0.8342, 0.6809, 0.9587], ["O", 0.548, 0.8272, 0.6884], ["O", 0.3389, 0.6621, 0.9594], ["La", 0.8093, 0.4794, 0.9302], ["Al", 0.5113, 0.8507, 0.6529], ["O", 0.3419, 0.7327, 0.8554], ["La", 0.3473, 0.4977, 0.7661], ["O", 0.8202, 0.1926, 0.6411], ["Al", 0.4037, 0.6948, 0.7064], ["La", 0.6953, 0.8423, 0.7437], ["O", 0.058, 0.7968, 0.8553], ["O", 0.7102, 0.9541, 0.789], ["O", 0.3687, 0.6879, 0.6411], ["La", 0.2694, 0.4141, 0.8568], ["La", 0.3319, 0.8672, 0.9469], ["O", 0.0112, 0.5224, 0.9593], ["La", 0.0036, 0.7748, 0.6747], ["Al", 0.3513, 0.0126, 0.6559], ["O", 0.034, 0.6988, 0.7808], ["La", 0.7117, 0.0647, 0.9245], ["O", 0.3603, 0.5769, 0.8125], ["Al", 0.3576, 0.2228, 0.809], ["Al", 0.4717, 0.3054, 0.9497], ["O", 0.7503, 0.6476, 0.8255], ["La", 0.8935, 0.271, 0.7433], ["La", 0.3486, 0.2989, 0.6741], ["O", 0.9367, 0.3221, 0.6931], ["O", 0.1464, 0.1738, 0.6986], ["La", 0.1559, 0.5017, 0.6708], ["O", 0.9039, 0.9728, 0.848], ["O", 0.4512, 0.3088, 0.7771], ["O", 0.4897, 0.9901, 0.6412], ["O", 0.6629, 0.8584, 0.6385], ["O", 0.5763, 0.7136, 0.874], ["O", 0.9989, 0.9764, 0.9631], ["La", 0.1659, 0.0918, 0.9252], ["O", 0.6034, 0.9608, 0.8473], ["O", 0.4693, 0.8542, 0.908], ["La", 0.5646, 0.0575, 0.8069], ["O", 0.8847, 0.5499, 0.6951], ["O", 0.2865, 0.0099, 0.7582], ["O", 0.8725, 0.3913, 0.7858], ["O", 0.6432, 0.1482, 0.754], ["La", 0.1611, 0.7175, 0.8833], ["La", 0.5324, 0.2847, 0.8728], ["O", 0.6768, 0.2895, 0.8326], ["O", 0.9951, 0.5149, 0.6407], ["O", 0.3405, 0.1407, 0.9632], ["O", 0.3669, 0.1595, 0.638], ["O", 0.1027, 0.57, 0.8257], ["O", 0.9192, 0.8782, 0.7702], ["O", 0.9213, 0.1869, 0.8959], ["O", 0.7537, 0.7077, 0.7057], ["O", 0.7892, 0.57, 0.7511], ["O", 0.198, 0.8963, 0.9153], ["Al", 0.8482, 0.8409, 0.9471], ["O", 0.5415, 0.0147, 0.9623], ["La", 0.6887, 0.4638, 0.7967], ["La", 0.4795, 0.624, 0.9262], ["La", 0.244, 0.785, 0.7469], ["O", 0.3335, 0.829, 0.7994], ["O", 0.4251, 0.3586, 0.835], ["O", 0.708, 0.5122, 0.89], ["La", 0.482, 0.1835, 0.7354], ["Al", 0.7467, 0.5475, 0.7148], ["Al", 0.5072, 0.828, 0.8721], ["O", 0.3844, 0.0923, 0.8252], ["O", 0.1815, 0.2984, 0.9596], ["O", 0.165, 0.1842, 0.8796]]}, "structure_after_r2scan": {"lattice_angstrom": [[9.567, 5.524, 0.0], [-9.567, 5.524, 0.0], [0.0, 0.0, 46.615]], "sites_fractional": [["Ga", 0.0, 0.5012, 0.6022], ["Ga", 0.1678, 0.834, 0.6033], ["Ga", 0.9978, 0.9944, 0.6065], ["Ga", 0.1638, 0.329, 0.6044], ["Ga", 0.3354, 0.6669, 0.6019], ["Ga", 0.3321, 0.1645, 0.6001], ["Ga", 0.4945, 0.4957, 0.6011], ["Ga", 0.6691, 0.8394, 0.6002], ["Ga", 0.4964, 0.9994, 0.6002], ["Ga", 0.6625, 0.3324, 0.592], ["Ga", 0.8284, 0.6649, 0.604], ["Ga", 0.8332, 0.1696, 0.6035], ["N", 0.1676, 0.6678, 0.5889], ["N", 0.3311, 0.9974, 0.5869], ["N", 0.1629, 0.1623, 0.5894], ["N", 0.3284, 0.4969, 0.5883], ["N", 0.4995, 0.8353, 0.587], ["N", 0.4962, 0.3321, 0.5858], ["N", 0.6636, 0.6667, 0.5886], ["N", 0.8383, 0.0053, 0.5888], ["N", 0.6641, 0.1648, 0.5875], ["N", 0.8317, 0.5004, 0.5879], ["N", 0.9979, 0.8294, 0.5897], ["N", 0.0001, 0.3345, 0.5887], ["Ga", 0.1675, 0.6677, 0.5469], ["Ga", 0.3324, 0.9989, 0.5458], ["Ga", 0.1645, 0.1657, 0.5473], ["Ga", 0.3315, 0.4992, 0.5467], ["Ga", 0.4996, 0.8329, 0.5458], ["Ga", 0.4971, 0.3333, 0.5444], ["Ga", 0.6667, 0.6668, 0.5466], ["Ga", 0.8356, 0.0013, 0.547], ["Ga", 0.6668, 0.1638, 0.5451], ["Ga", 0.8362, 0.5033, 0.5455], ["Ga", 0.0002, 0.8338, 0.5475], ["Ga", 0.0008, 0.3335, 0.547], ["N", 0.0, 0.5, 0.5325], ["N", 0.1667, 0.8333, 0.5325], ["N", 0.0, 0.0, 0.5325], ["N", 0.1667, 0.3333, 0.5325], ["N", 0.3333, 0.6667, 0.5325], ["N", 0.3333, 0.1667, 0.5325], ["N", 0.5, 0.5, 0.5325], ["N", 0.6667, 0.8333, 0.5325], ["N", 0.5, 0.0, 0.5325], ["N", 0.6667, 0.3333, 0.5325], ["N", 0.8333, 0.6667, 0.5325], ["N", 0.8333, 0.1667, 0.5325], ["Ga", 0.0, 0.5, 0.4905], ["Ga", 0.1667, 0.8333, 0.4905], ["Ga", 0.0, 0.0, 0.4905], ["Ga", 0.1667, 0.3333, 0.4905], ["Ga", 0.3333, 0.6667, 0.4905], ["Ga", 0.3333, 0.1667, 0.4905], ["Ga", 0.5, 0.5, 0.4905], ["Ga", 0.6667, 0.8333, 0.4905], ["Ga", 0.5, 0.0, 0.4905], ["Ga", 0.6667, 0.3333, 0.4905], ["Ga", 0.8333, 0.6667, 0.4905], ["Ga", 0.8333, 0.1667, 0.4905], ["N", 0.1667, 0.6667, 0.4767], ["N", 0.3333, 1.0, 0.4767], ["N", 0.1667, 0.1667, 0.4767], ["N", 0.3333, 0.5, 0.4767], ["N", 0.5, 0.8333, 0.4767], ["N", 0.5, 0.3333, 0.4767], ["N", 0.6667, 0.6667, 0.4767], ["N", 0.8333, 1.0, 0.4767], ["N", 0.6667, 0.1667, 0.4767], ["N", 0.8333, 0.5, 0.4767], ["N", 0.0, 0.8333, 0.4767], ["N", 1.0, 0.3333, 0.4767], ["Ga", 0.1667, 0.6667, 0.4348], ["Ga", 0.3333, 1.0, 0.4348], ["Ga", 0.1667, 0.1667, 0.4348], ["Ga", 0.3333, 0.5, 0.4348], ["Ga", 0.5, 0.8333, 0.4348], ["Ga", 0.5, 0.3333, 0.4348], ["Ga", 0.6667, 0.6667, 0.4348], ["Ga", 0.8333, 1.0, 0.4348], ["Ga", 0.6667, 0.1667, 0.4348], ["Ga", 0.8333, 0.5, 0.4348], ["Ga", 0.0, 0.8333, 0.4348], ["Ga", 1.0, 0.3333, 0.4348], ["N", 0.0, 0.5, 0.421], ["N", 0.1667, 0.8333, 0.421], ["N", 0.0, 0.0, 0.421], ["N", 0.1667, 0.3333, 0.421], ["N", 0.3333, 0.6667, 0.421], ["N", 0.3333, 0.1667, 0.421], ["N", 0.5, 0.5, 0.421], ["N", 0.6667, 0.8333, 0.421], ["N", 0.5, 0.0, 0.421], ["N", 0.6667, 0.3333, 0.421], ["N", 0.8333, 0.6667, 0.421], ["N", 0.8333, 0.1667, 0.421], ["Ga", 0.0, 0.5, 0.379], ["Ga", 0.1667, 0.8333, 0.379], ["Ga", 0.0, 0.0, 0.379], ["Ga", 0.1667, 0.3333, 0.379], ["Ga", 0.3333, 0.6667, 0.379], ["Ga", 0.3333, 0.1667, 0.379], ["Ga", 0.5, 0.5, 0.379], ["Ga", 0.6667, 0.8333, 0.379], ["Ga", 0.5, 0.0, 0.379], ["Ga", 0.6667, 0.3333, 0.379], ["Ga", 0.8333, 0.6667, 0.379], ["Ga", 0.8333, 0.1667, 0.379], ["N", 0.1667, 0.6667, 0.3653], ["N", 0.3333, 1.0, 0.3653], ["N", 0.1667, 0.1667, 0.3653], ["N", 0.3333, 0.5, 0.3653], ["N", 0.5, 0.8333, 0.3653], ["N", 0.5, 0.3333, 0.3653], ["N", 0.6667, 0.6667, 0.3653], ["N", 0.8333, 1.0, 0.3653], ["N", 0.6667, 0.1667, 0.3653], ["N", 0.8333, 0.5, 0.3653], ["N", 0.0, 0.8333, 0.3653], ["N", 1.0, 0.3333, 0.3653], ["H", 0.3333, 1.0, 0.3434], ["H", 0.1667, 0.1667, 0.3434], ["H", 0.3333, 0.5, 0.3434], ["H", 0.5, 0.8333, 0.3434], ["H", 0.6667, 0.6667, 0.3434], ["H", 0.6667, 0.1667, 0.3434], ["H", 0.8333, 0.5, 0.3434], ["H", 0.0, 0.8333, 0.3434], ["H", 1.0, 0.3333, 0.3434], ["Ga", 0.0034, 0.5016, 0.9969], ["Ga", 0.1641, 0.8323, 0.0106], ["Ga", 0.0028, 0.0047, 0.0019], ["Ga", 0.17, 0.3295, 0.9978], ["Ga", 0.341, 0.6614, 0.9995], ["Ga", 0.3315, 0.1641, 0.0018], ["Ga", 0.5012, 0.4982, 0.9991], ["Ga", 0.6689, 0.8353, 0.9976], ["Ga", 0.5074, 0.0032, 0.0018], ["Ga", 0.6633, 0.3299, 0.9988], ["Ga", 0.8329, 0.6684, 0.9989], ["Ga", 0.839, 0.1742, 0.9974], ["N", 0.1717, 0.6667, 0.0131], ["N", 0.3352, 0.9983, 0.0151], ["N", 0.1683, 0.1666, 0.0152], ["N", 0.3347, 0.4957, 0.0136], ["N", 0.5034, 0.8324, 0.0136], ["N", 0.5006, 0.3321, 0.0143], ["N", 0.6667, 0.6675, 0.013], ["N", 0.8329, 0.0038, 0.013], ["N", 0.6717, 0.1707, 0.0139], ["N", 0.8341, 0.5003, 0.0116], ["N", 0.9972, 0.8322, 0.0154], ["N", 0.0064, 0.3383, 0.0126], ["Ga", 0.1672, 0.6629, 0.0561], ["Ga", 0.3362, 0.0025, 0.0571], ["Ga", 0.1669, 0.1678, 0.0561], ["Ga", 0.3333, 0.4982, 0.0551], ["Ga", 0.5012, 0.8327, 0.0552], ["Ga", 0.5011, 0.3343, 0.0556], ["Ga", 0.666, 0.6669, 0.0548], ["Ga", 0.8318, 0.0008, 0.0548], ["Ga", 0.6689, 0.1685, 0.0554], ["Ga", 0.8333, 0.4997, 0.0543], ["Ga", 0.9964, 0.833, 0.0571], ["Ga", 0.0009, 0.3334, 0.0544], ["N", 0.0, 0.5, 0.0694], ["N", 0.1667, 0.8333, 0.0694], ["N", 0.0, 0.0, 0.0694], ["N", 0.1667, 0.3333, 0.0694], ["N", 0.3333, 0.6667, 0.0694], ["N", 0.3333, 0.1667, 0.0694], ["N", 0.5, 0.5, 0.0694], ["N", 0.6667, 0.8333, 0.0694], ["N", 0.5, 0.0, 0.0694], ["N", 0.6667, 0.3333, 0.0694], ["N", 0.8333, 0.6667, 0.0694], ["N", 0.8333, 0.1667, 0.0694], ["Ga", 0.0, 0.5, 0.1114], ["Ga", 0.1667, 0.8333, 0.1114], ["Ga", 0.0, 0.0, 0.1114], ["Ga", 0.1667, 0.3333, 0.1114], ["Ga", 0.3333, 0.6667, 0.1114], ["Ga", 0.3333, 0.1667, 0.1114], ["Ga", 0.5, 0.5, 0.1114], ["Ga", 0.6667, 0.8333, 0.1114], ["Ga", 0.5, 0.0, 0.1114], ["Ga", 0.6667, 0.3333, 0.1114], ["Ga", 0.8333, 0.6667, 0.1114], ["Ga", 0.8333, 0.1667, 0.1114], ["N", 0.1667, 0.6667, 0.1252], ["N", 0.3333, 1.0, 0.1252], ["N", 0.1667, 0.1667, 0.1252], ["N", 0.3333, 0.5, 0.1252], ["N", 0.5, 0.8333, 0.1252], ["N", 0.5, 0.3333, 0.1252], ["N", 0.6667, 0.6667, 0.1252], ["N", 0.8333, 1.0, 0.1252], ["N", 0.6667, 0.1667, 0.1252], ["N", 0.8333, 0.5, 0.1252], ["N", 0.0, 0.8333, 0.1252], ["N", 1.0, 0.3333, 0.1252], ["Ga", 0.1667, 0.6667, 0.1671], ["Ga", 0.3333, 1.0, 0.1671], ["Ga", 0.1667, 0.1667, 0.1671], ["Ga", 0.3333, 0.5, 0.1671], ["Ga", 0.5, 0.8333, 0.1671], ["Ga", 0.5, 0.3333, 0.1671], ["Ga", 0.6667, 0.6667, 0.1671], ["Ga", 0.8333, 1.0, 0.1671], ["Ga", 0.6667, 0.1667, 0.1671], ["Ga", 0.8333, 0.5, 0.1671], ["Ga", 0.0, 0.8333, 0.1671], ["Ga", 1.0, 0.3333, 0.1671], ["N", 0.0, 0.5, 0.1809], ["N", 0.1667, 0.8333, 0.1809], ["N", 0.0, 0.0, 0.1809], ["N", 0.1667, 0.3333, 0.1809], ["N", 0.3333, 0.6667, 0.1809], ["N", 0.3333, 0.1667, 0.1809], ["N", 0.5, 0.5, 0.1809], ["N", 0.6667, 0.8333, 0.1809], ["N", 0.5, 0.0, 0.1809], ["N", 0.6667, 0.3333, 0.1809], ["N", 0.8333, 0.6667, 0.1809], ["N", 0.8333, 0.1667, 0.1809], ["Ga", 0.0, 0.5, 0.2229], ["Ga", 0.1667, 0.8333, 0.2229], ["Ga", 0.0, 0.0, 0.2229], ["Ga", 0.1667, 0.3333, 0.2229], ["Ga", 0.3333, 0.6667, 0.2229], ["Ga", 0.3333, 0.1667, 0.2229], ["Ga", 0.5, 0.5, 0.2229], ["Ga", 0.6667, 0.8333, 0.2229], ["Ga", 0.5, 0.0, 0.2229], ["Ga", 0.6667, 0.3333, 0.2229], ["Ga", 0.8333, 0.6667, 0.2229], ["Ga", 0.8333, 0.1667, 0.2229], ["N", 0.1667, 0.6667, 0.2366], ["N", 0.3333, 1.0, 0.2366], ["N", 0.1667, 0.1667, 0.2366], ["N", 0.3333, 0.5, 0.2366], ["N", 0.5, 0.8333, 0.2366], ["N", 0.5, 0.3333, 0.2366], ["N", 0.6667, 0.6667, 0.2366], ["N", 0.8333, 1.0, 0.2366], ["N", 0.6667, 0.1667, 0.2366], ["N", 0.8333, 0.5, 0.2366], ["N", 0.0, 0.8333, 0.2366], ["N", 1.0, 0.3333, 0.2366], ["H", 0.3333, 1.0, 0.2585], ["H", 0.1667, 0.1667, 0.2585], ["H", 0.3333, 0.5, 0.2585], ["H", 0.5, 0.8333, 0.2585], ["H", 0.6667, 0.6667, 0.2585], ["H", 0.6667, 0.1667, 0.2585], ["H", 0.8333, 0.5, 0.2585], ["H", 0.0, 0.8333, 0.2585], ["H", 1.0, 0.3333, 0.2585], ["La", 0.6116, 0.6533, 0.6661], ["La", 0.6016, 0.731, 0.8199], ["O", 0.9717, 0.5091, 0.8928], ["O", 0.6338, 0.3227, 0.9588], ["O", 0.0432, 0.2428, 0.7658], ["O", 0.1575, 0.3188, 0.6438], ["La", 0.0828, 0.0672, 0.7441], ["O", 0.8512, 0.0469, 0.7241], ["O", 0.6831, 0.3002, 0.8984], ["O", 0.8439, 0.208, 0.959], ["Al", 0.9545, 0.1251, 0.8739], ["O", 0.3628, 0.0675, 0.6914], ["O", 0.9824, 0.9698, 0.6455], ["La", 0.138, 0.9029, 0.8119], ["O", 0.143, 0.1151, 0.8013], ["La", 0.0623, 0.3699, 0.9284], ["O", 0.6875, 0.8331, 0.9577], ["O", 0.2713, 0.5371, 0.8979], ["O", 0.8059, 0.6439, 0.6429], ["La", 0.9229, 0.1086, 0.6757], ["La", 0.778, 0.364, 0.6653], ["O", 0.4227, 0.7219, 0.743], ["La", 0.8326, 0.7641, 0.8733], ["La", 0.9219, 0.0927, 0.8063], ["Al", 0.0276, 0.5442, 0.7934], ["O", 0.4836, 0.4604, 0.6392], ["O", 0.3703, 0.5295, 0.6957], ["Al", 0.9186, 0.7309, 0.7562], ["O", 0.5833, 0.3932, 0.7014], ["O", 0.4058, 0.282, 0.9127], ["O", 0.239, 0.6972, 0.6992], ["O", 0.1341, 0.5413, 0.7654], ["O", 0.1938, 0.8624, 0.6428], ["La", 0.8279, 0.3223, 0.8596], ["O", 0.0272, 0.8112, 0.7261], ["O", 0.9025, 0.9106, 0.912], ["O", 0.5749, 0.6232, 0.7763], ["O", 0.498, 0.4765, 0.9598], ["Al", 0.2942, 0.7048, 0.818], ["O", 0.992, 0.2534, 0.8443], ["O", 0.8457, 0.6981, 0.9597], ["O", 0.5379, 0.8261, 0.6888], ["O", 0.3522, 0.6584, 0.9601], ["La", 0.8165, 0.5056, 0.9301], ["Al", 0.5046, 0.8485, 0.6531], ["O", 0.3781, 0.7939, 0.8494], ["La", 0.3347, 0.4958, 0.7663], ["O", 0.8152, 0.1914, 0.6415], ["Al", 0.3929, 0.6932, 0.7065], ["La", 0.68, 0.8403, 0.7456], ["O", 0.0484, 0.8, 0.8545], ["O", 0.6839, 0.9419, 0.792], ["O", 0.3636, 0.6858, 0.6411], ["La", 0.2262, 0.4185, 0.8552], ["La", 0.3031, 0.829, 0.946], ["O", 0.0205, 0.5309, 0.958], ["La", 0.9985, 0.7738, 0.6751], ["Al", 0.3465, 0.0123, 0.6562], ["O", 0.0167, 0.6947, 0.7816], ["La", 0.6661, 0.1105, 0.9261], ["O", 0.3545, 0.588, 0.812], ["Al", 0.3241, 0.2211, 0.8082], ["Al", 0.4709, 0.3122, 0.9476], ["O", 0.7011, 0.5994, 0.8333], ["La", 0.8868, 0.2901, 0.7464], ["La", 0.3392, 0.2951, 0.6746], ["O", 0.9271, 0.3241, 0.6942], ["O", 0.1392, 0.1817, 0.7007], ["La", 0.1467, 0.4954, 0.6713], ["O", 0.8941, 0.9792, 0.8506], ["O", 0.414, 0.3115, 0.7762], ["O", 0.484, 0.9883, 0.6413], ["O", 0.6571, 0.8569, 0.639], ["O", 0.5917, 0.7556, 0.8733], ["O", 0.0032, 0.9876, 0.9637], ["La", 0.1644, 0.0858, 0.9242], ["O", 0.6331, 0.0363, 0.855], ["O", 0.4663, 0.8713, 0.9077], ["La", 0.5421, 0.0586, 0.811], ["O", 0.8708, 0.5482, 0.6949], ["O", 0.265, 0.0101, 0.7566], ["O", 0.8678, 0.3927, 0.7943], ["O", 0.6352, 0.1822, 0.7599], ["La", 0.1641, 0.7176, 0.8793], ["La", 0.5387, 0.3657, 0.8719], ["O", 0.6359, 0.2963, 0.8331], ["O", 0.9891, 0.5149, 0.6411], ["O", 0.3368, 0.1559, 0.963], ["O", 0.3651, 0.1598, 0.6381], ["O", 0.1175, 0.5919, 0.8272], ["O", 0.8964, 0.8653, 0.7714], ["O", 0.8673, 0.1836, 0.8966], ["O", 0.7359, 0.7022, 0.7076], ["O", 0.7811, 0.5577, 0.7506], ["O", 0.1793, 0.8753, 0.9148], ["Al", 0.8524, 0.8551, 0.9471], ["O", 0.5026, 0.0036, 0.963], ["La", 0.6678, 0.4526, 0.7953], ["La", 0.4942, 0.6389, 0.9231], ["La", 0.2255, 0.7829, 0.7461], ["O", 0.3219, 0.8376, 0.7948], ["O", 0.3701, 0.3491, 0.8352], ["O", 0.6745, 0.5648, 0.9017], ["La", 0.4623, 0.1844, 0.7367], ["Al", 0.7325, 0.543, 0.7149], ["Al", 0.5277, 0.8746, 0.8723], ["O", 0.3569, 0.0918, 0.8216], ["O", 0.169, 0.3046, 0.9593], ["O", 0.1227, 0.215, 0.8891]]}, "definitions": "The barrier for holes is the channel's valence edge less the insulator's, and that for electrons is the insulator's conduction edge less the channel's. By our own rule, the glass's valence edge passes over one filled level for every 20 anions, which in oxides usually puts it 0.2 to 0.7 eV under the highest, and with nitrogen can put it further. Its conduction edge passes over up to as many empty levels that are spread over fewer than ten atoms.", "run_times": ["r²SCAN and HSE06 on the channel's crystal (4 atoms): 11 s on 16 vCPUs (Intel Xeon).", "melt, quench and vibrations of the glass with PET-MAD, 6 runs (100 atoms): 1,392 to 1,941 s each on 4 vCPUs (AMD EPYC).", "r²SCAN relaxation of the glass in the DFT code, 6 runs (100 atoms): 110 to 1,092 s each on 16 vCPUs (AMD EPYC, Intel Xeon).", "levels of the glass in the DFT code, once with HSE06 and twice with dielectric-dependent PBE0, 6 runs (100 atoms): 223 to 820 s each on 16 vCPUs (AMD EPYC, Intel Xeon).", "melt and quench of the insulator on the channel with PET-MAD, 10 runs (277 atoms): 650 to 2,382 s each on 16 vCPUs (AMD EPYC, Intel Xeon).", "r²SCAN relaxation of the stack in the DFT code, 10 runs (367 atoms): 335 to 1,178 s each on 16 vCPUs (AMD EPYC, Intel Xeon)."]}